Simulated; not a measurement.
{"material": "amorphous Nb₅₈La₄₂ oxide", "nominal_atomic_percent": {"La": 13.64, "Nb": 18.83, "O": 67.53}, "how_its_cells_were_made": "The learned potential PET-MAD-S 1.6 cooled 6 melts of about 98 atoms (starting temperature 3700 to 4300 K) at 81 to 94 K/ps, with its pressure corrected to DFT's, to 45% of their starting temperature, and then to 300 K in a few ps. VASP, in r²SCAN+rVV10 without spin, then relaxed each glass's atoms and volume at 0 K. Springs kept the hot anions from pairing. So fast a quench leaves more disorder than a real glass has, and the composition may really crystallise or unmix.", "cell": "Number 1 of 6. One cell's values scatter about the glass's.", "atoms_in_the_cell": {"La": 13, "Nb": 19, "O": 67}, "structure": {"method": "A learned potential's quench, last relaxed in r²SCAN+rVV10 by our DFT code.", "cubic_cell_side_angstrom": 11.313, "positions_angstrom": {"La": [[1.12, 1.58, 1.52], [5.71, 6.48, 7.08], [2.8, 3.64, 5.48], [3.56, 1.25, 9.82], [1.4, 5.95, 2.65], [11.11, 9.53, 3.09], [8.55, 10.62, 7.21], [3.97, 10.18, 7.02], [7.77, 0.48, 1.71], [0.71, 4.39, 9.36], [7.76, 3.27, 4.38], [6.97, 5.79, 10.86], [3.73, 8.93, 2.24]], "Nb": [[3.39, 7.61, 10.07], [0.06, 8.16, 8.59], [9.33, 3.14, 0.24], [8.66, 4.5, 7.65], [7.18, 1.62, 9.83], [0.92, 0.9, 7.5], [5.55, 2.69, 7.33], [5.31, 5.73, 3.09], [9.05, 6.1, 2.35], [3.42, 4.78, 0.15], [7.31, 8.7, 2.46], [10.92, 4.85, 5.46], [6.2, 9.77, 10.24], [9.22, 7.76, 5.64], [2.12, 0.24, 4.32], [0.74, 9.93, 11.16], [2.17, 7.75, 5.44], [6.06, 0.28, 4.66], [4.28, 2.62, 2.3]], "O": [[6.32, 10.67, 6.23], [4.13, 1.47, 7.39], [9.91, 8.54, 7.44], [3.93, 8.2, 5.66], [6.56, 8.11, 9.66], [10.62, 7.02, 2.14], [6.19, 10.23, 3.25], [7.84, 0.91, 4.25], [3.69, 6.37, 2.03], [5.69, 7.68, 2.89], [8.78, 9.86, 2.55], [1.3, 2.19, 8.73], [9.15, 5.06, 0.69], [4.1, 0.02, 4.82], [8.82, 1.33, 10.91], [0.38, 0.55, 3.61], [1.4, 8.73, 1.09], [7.87, 7.33, 1.21], [1.34, 7.9, 7.15], [11.03, 6.8, 5.01], [5.55, 2.67, 9.29], [2.47, 5.98, 5.0], [7.54, 7.93, 6.35], [2.81, 2.06, 3.47], [4.67, 6.08, 10.53], [4.0, 7.69, 8.36], [9.47, 4.92, 3.75], [3.5, 1.75, 0.87], [9.68, 3.79, 9.04], [5.68, 5.88, 4.86], [4.24, 8.82, 11.21], [5.79, 2.12, 5.42], [10.96, 10.84, 1.09], [1.77, 10.0, 5.34], [9.67, 9.46, 5.12], [6.72, 9.66, 0.81], [7.09, 4.01, 6.64], [2.01, 10.9, 8.15], [2.25, 4.05, 1.48], [7.46, 5.61, 8.61], [2.48, 10.83, 2.61], [9.61, 3.52, 6.02], [10.72, 9.51, 9.83], [7.38, 1.65, 7.91], [6.07, 0.73, 11.04], [4.51, 4.25, 7.11], [4.28, 4.13, 3.63], [1.65, 1.53, 5.87], [9.02, 2.56, 1.96], [9.45, 5.93, 6.72], [7.02, 5.12, 2.56], [1.75, 8.59, 9.73], [0.72, 4.13, 4.16], [11.0, 6.54, 9.23], [1.82, 8.12, 3.58], [5.0, 4.13, 1.14], [8.39, 7.47, 3.74], [3.0, 3.67, 10.09], [1.8, 0.11, 10.96], [2.16, 6.16, 10.82], [4.79, 10.5, 9.19], [7.59, 10.78, 9.4], [5.81, 1.68, 2.75], [11.19, 3.09, 0.02], [10.46, 0.48, 7.44], [7.55, 3.42, 10.65], [0.81, 4.55, 6.86]]}}, "density": {"method": "The volume that VASP's r²SCAN+rVV10 gave after the learned potential's quench.", "known_error": "It was 4% from the measured density (root mean square) in 45 oxide glasses and dense films.", "g_per_cm3": 5.33}, "thermal_conductivity": {"method": "Calculated by the harmonic theory of Allen and Feldman, in r²SCAN+rVV10 without spin, by our plane-wave PAW DFT code. That relaxed the cell's atoms again at its volume, to 0.003 eV/Å, and found its force constants by perturbation theory, at 500 eV and Γ. They were interpolated to 4×4×4 wavevectors, with the long-ranged forces of the Born charges. A mode's diffusivity sums its couplings to the others by the heat flux, and we gave that sum's delta function a Gaussian's standard deviation of 1 meV, which is four spacings of the lower half of the modes. The modes have Bose–Einstein statistics, and the structure is frozen at every temperature. Anharmonicity, the long free paths of sound waves, any electrons' heat and a film's interfaces are left out.", "known_error": "It usually reads low, and it failed its check on films. For about 55 bulk oxide glasses at room temperature, it gave a median 0.8 of the measured value, and 0.65 to 1.1 for eight in ten. About a quarter of those were measured as diffusivities, which we multiplied by our own heat capacities. For 19 oxide and nitride films the median was 0.8 too, but that range was 0.5 to 1.6, and it predicted the changes between one laboratory's films no better than assuming none. In–Zn and In–Ga–Zn oxides read 0.45 to 0.75, and no oxide of Hf or Zr could be checked. Other temperatures are nearly unchecked, and the cold values can be much lower still, as Si₃N₄'s was at 100 K.", "cautions": ["Some of these results are doubtful; see the notes after them."], "at_300_k_w_per_m_k": 0.718, "along_x_y_and_z_at_300_k_w_per_m_k": [0.66, 0.767, 0.728], "by_temperature_w_per_m_k": {"100 K": 0.396, "150 K": 0.523, "200 K": 0.611, "250 K": 0.673, "300 K": 0.718, "400 K": 0.776, "500 K": 0.808, "600 K": 0.828}, "notes_on_the_results": {"cautions": ["In this cell, some interpolated modes away from Γ are imaginary, and are left out."]}}, "dielectric_response": {"method": "Perturbation theory in r²SCAN+rVV10 by our DFT code, on a shifted 2×2×2 mesh, with the ions' part from the harmonic modes at Γ. One soft mode can dominate that part in a cell.", "known_error": "These weren't themselves checked against measurements. In 356 oxide cells both constants were a median 2% above those of a method in VASP, whose static constant erred by about 25% against measured oxides. That one was 1.6 to 1.8 times too high for five of nine films with much La or Zr, and only 0.4 to 0.6 of the four highest measured constants, those of Nb₂O₅, SrTa₂O₆, LaLuO₃ and a bismuth borate.", "electronic_dielectric_constant": 4.33, "static_dielectric_constant": 23.6, "mean_born_charges_e": {"La": 4.46, "Nb": 5.59, "O": -2.45}}, "run_times": ["r²SCAN+rVV10 relaxation, perturbation theory with a field and Allen–Feldman sums in our DFT code (99 atoms): 555 s on 16 vCPUs (AMD EPYC)."]}